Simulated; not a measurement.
{"material": "Mn₅Ge₃ on 4H-SiC(0001)", "family": "contacts to silicon carbide", "design": {"semiconductor": "4H-SiC", "face": "(0001)", "contact": "Mn5Ge3"}, "method": "Our DFT code. The contact is strained by up to 7% to fit the semiconductor's face, in up to eight orientations. For each, the learned potential PET-MAD searches where the two crystals end and how their outer atoms lie. Cells are ranked by its interface energy plus its energy for straining 1 nm of the contact. The lowest four, of those within 0.4 J/m² of the lowest, are relaxed in r²SCAN with PAW at 480 eV. Each alternates semiconductor and contact, with no vacuum and two interfaces, which are searched separately. Unless the face is polar, its barrier is the mean of the two. The electrostatic potential in the semiconductor's middle places the bulk's HSE06 band edges against r²SCAN's Fermi level, and the result is the mean over the cells. A cell's k-mesh is shifted to leave out the zone's centre and its other high-symmetry points, so that r²SCAN's narrow gap holds the Fermi level back less. VASP supplied the edges' small steps from the k-mesh to the true extrema, and the valence edge's rise by spin–orbit coupling.", "check_against_measurements": {"summary": "This method failed its comparison with measurements on such contacts. Against 8 published barriers of cleanly laid or reacted contacts on bare 6H-SiC, it was 0.39 eV off (root mean square), and 0.18 eV too high on average. Seven more, on oxygen-covered 3C-SiC, were 0.71 eV too low. Over all 15, the difference between two contacts was 0.51 eV off, which is worse than the 0.41 eV of predicting none, and had the right sign in only 12 of 23 pairs that differ by 0.2 eV or more. Most compounds, and interface energies, are unchecked. The calculated gaps are 0.11 to 0.14 eV under the measured ones in Hara's thesis (Kyoto University). So these values are this method's, and aren't known to be a real contact's.", "properties": {}}, "no_result": "1 of its 1 cells gave no result, as their electrons didn't reach self-consistency, their distances or energies were impossible, or their runs were lost.", "run_times": ["structure search with the learned potential PET-MAD (224 atoms): 1,366 s on 16 vCPUs (AMD EPYC)."]}